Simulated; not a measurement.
{"formula": "Ac3Pt4Si2", "space_group": "C2/m", "property": "electric field gradients and quadrupole couplings", "method": {"name": "r²SCAN", "program": "dft", "known_error": "These runs use's own PAW data, which differ from the ground state's."}, "notes": ["The gradients are for atoms at rest. Vzz is the tensor's principal value of largest size. A site's number counts its element's sites in the structure's order.", "Spin–orbit coupling is left out, which can move the gradients at and beside Pt. In our tests it moved some heavy elements' by next to nothing, and Bi's in Bi₂Se₃ by over half."], "caution": "Some of these results are doubtful; see the notes after them.", "values": {"sites": {"Ac1": {"Vzz_1e21_V_per_m2": -33.7, "asymmetry": 0.15}, "Ac2": {"Vzz_1e21_V_per_m2": -29.5, "asymmetry": 0.34}, "Pt1": {"Vzz_1e21_V_per_m2": 32.6, "asymmetry": 0.59, "Vzz_axis": "at 90° to its shortest bond (to Si)"}, "Pt2": {"Vzz_1e21_V_per_m2": 33.8, "asymmetry": 0.58, "Vzz_axis": "at 89° to its shortest bond (to Si)"}, "Si": {"Vzz_1e21_V_per_m2": 2.36, "asymmetry": 0.01}}}, "structure": {"cell": {"a": 11.681, "b": 4.308, "c": 8.791, "beta": 101.4}, "sites": [["Ac", "2a", 0, 0, 0], ["Ac", "4i", 0.3339, 0, 0.3292], ["Pt", "4i", 0.0604, 0, 0.3768], ["Pt", "4i", 0.2876, 0, 0.9239], ["Si", "4i", 0.3912, 0, 0.7146]], "relaxed_in": "r²SCAN", "starting_structure": "a calculated one from the Alexandria database"}, "ground_state": {"method": "r²SCAN", "program": "dft", "energy_above_hull_meV_per_atom": 18, "magnetic_order": "none"}, "notes_on_the_results": {"notes": ["By Löwdin's projections in the DFT code, Pt1's d orbitals hold 8.96 electrons, and dxy + dx²−y² − (dxz + dyz)/2 − dz² is −0.09, with z along the axis of Vzz; Pt2's d orbitals hold 9.00 electrons, and dxy + dx²−y² − (dxz + dyz)/2 − dz² is −0.07, with z along the axis of Vzz. These counts move charge from anions to cations, so they compare only between sites with like neighbours, and to about 0.03 electron. A positive imbalance makes Vzz more positive, but uneven p orbitals, which aren't counted, often outweigh it.", "The gradient at Pt1 and Pt2 is what is left of large parts that cancel.", "At Ac1, Ac2 and Si, a coarser mesh of k-points may change the gradient by up to a quarter, or by 0.04 × 10²¹ V/m² where it is small.", "We haven't compared a gradient at Ac1, Ac2, Pt1 and Pt2 with measurement, so the known error doesn't cover it."]}, "run_times": {"this_property": ["r²SCAN single point with electric field gradients (9 atoms, 1,920 k-points): 54 s on 16 vCPUs (Intel Xeon).", "r²SCAN single point with electric field gradients on a coarser k-mesh as a check (9 atoms, 960 k-points): 95 s on 4 vCPUs (Intel Xeon).", "r²SCAN single point (9 atoms, 480 k-points): 38 s on 16 vCPUs (Intel Xeon).", "Together these used 31 vCPU-minutes."]}}